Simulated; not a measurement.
{"subject": "Segregation of C as an interstitial to the Σ3 (111)[1-10] symmetric tilt boundary of RuAl (CsCl type)", "series": ["Guests as interstitials at the Σ3 (111)[1-10] symmetric tilt boundary of RuAl (CsCl type), in which the guest changes", "C as an interstitial at the grain boundaries of RuAl (CsCl type), in which the boundary changes"], "method": "Plane-wave PAW r²SCAN, at a cutoff of 450 eV, with no spin–orbit coupling, zero-point energy or entropy. The periodic cell has 112 sites and one guest for every 0.62 nm² of the boundary, 8.4 Å from its images. Its size is fixed, and its second boundary, whose atoms are held, is 12.5 Å away. The learned potential PET-MAD proposed forms at the boundary from 49 starts. r²SCAN relaxed 6 of those forms, mostly the likeliest to be lowest. The perfect crystal, in a cell of 128 sites, was searched likewise. The potential also started the guest on the host's sites, with that atom pushed into a hole or onto the face, and in further holes. Forms that DFT found lower from those are included. Throughout, the perfect crystal included, the guest is an added atom. It may prefer another sort of site, which isn't compared here. A guest beside a vacancy wasn't tried, and a large one may lie lower there. Relaxations ran to 0.015 eV/Å, looser than the program's default, on 6 k-points with a Gaussian smearing of 0.25 eV. Each energy is a single point on 39 k-points, at a smearing of 0.15 eV, with a search for lower electronic states, extrapolated to no smearing. In those the program solves a few k-points and interpolates to the rest, which isn't its default, and the search's trials take a coarser mesh. The other cells' meshes are about as dense. The other methods are such single points on r²SCAN's lowest structures, scaled to their own volume of RuAl: PBEsol (390 eV, lengths × 0.9975) and RPBE (390 eV, lengths × 1.0131). Neighbours are an element's atoms up to 1.25 times as far as its nearest. A segregation energy is a form's energy less that of the guest's lowest form in the perfect crystal, so a negative one means that the boundary binds it. Whether the guest would dissolve or precipitate isn't tested.", "known_errors": "In our tests on 6 cases in conducting compounds, twice the area moved the lowest segregation energy by 0.03 eV on average (3% of the mean size, and at most 0.05 eV), and the change in the work of separation by 0.02 eV on average (2% of the mean size, and at most 0.03 eV). Harder searches on other potentials found a form over 0.05 eV lower, in the bulk or at the boundary, in 1 of 20 random cases, and on the faces in 1 of 20. The wider cells were of NiAl, RuAl and TiN, the searches were in those, ZrN and TaN, and neither had a silicide or an antisite. An added guest in a conducting compound has many forms. ", "lab_check": "Too few measurements could be compared to pass or fail our segregation energies in conducting compounds. Against the only one, a loosely measured free energy in NiAl, r²SCAN bound the guest too strongly, by 438% of the measured size.", "clean_boundary": {"method": "r²SCAN", "crystal": "CsCl type", "sigma": 3, "disorientation_deg": 60.0, "energy_J_m2": 1.557, "excess_volume_A": 0.43, "work_of_separation_J_m2": 4.41, "roomiest_hole_radius_A": 2.08, "roomiest_hole_radius_in_the_bulk_A": 1.67, "repeat_in_coincidence_cells": 1, "found_by": "A search of 1,140 trials on interatomic potentials, ranked by the learned PET-MAD, varied the grains' slide, the boundary's number of atoms and its repeat, at the crystal's composition. r²SCAN relaxed the lowest candidates, and this is the lowest of those that ended soundly, or the simplest that ties with it."}, "in_the_perfect_crystal": [{"form": "interstitial", "r²SCAN": {"nearest_site_of_the_clean_cell_A": 1.49, "guest_to_neighbours_A": {"Al": [1.93, 1.93], "Ru": [2.02, 2.02, 2.02, 2.02]}, "guest_Voronoi_volume_A3": 7.9, "largest_move_of_the_host_A": 0.44, "guest_Bader_charge_e": -1.61}}, {"form": "interstitial", "r²SCAN": {"nearest_site_of_the_clean_cell_A": 1.49, "guest_to_neighbours_A": {"Ru": [1.78, 1.78], "Al": [2.2, 2.2, 2.2, 2.2]}, "guest_Voronoi_volume_A3": 8.6, "largest_move_of_the_host_A": 0.29, "guest_Bader_charge_e": -1.57, "above_the_lowest_eV": 1.33}}], "at_the_boundary": [{"form": "interstitial, 2.8 Å from the plane", "such_places_per_nm2": 38.93, "r²SCAN": {"nearest_site_of_the_clean_cell_A": 1.28, "guest_to_neighbours_A": {"Ru": [1.94, 2.0, 2.0, 2.16], "Al": [2.01, 2.07]}, "guest_Voronoi_volume_A3": 8.6, "largest_move_of_the_host_A": 0.92, "guest_Bader_charge_e": -1.44, "segregation_energy_eV": 0.41}}, {"form": "interstitial, 1.2 Å from the plane", "such_places_per_nm2": 38.93, "r²SCAN": {"nearest_site_of_the_clean_cell_A": 1.58, "guest_to_neighbours_A": {"Ru": [1.94, 1.94, 1.95], "Al": [1.95, 1.97]}, "guest_Voronoi_volume_A3": 9.6, "largest_move_of_the_host_A": 0.39, "guest_Bader_charge_e": -1.54, "segregation_energy_eV": 0.63}}, {"form": "interstitial, on the plane", "such_places_per_nm2": 19.46, "r²SCAN": {"nearest_site_of_the_clean_cell_A": 1.99, "guest_to_neighbours_A": {"Ru": [1.99, 2.0], "Al": [2.12, 2.12, 2.22, 2.22]}, "guest_Voronoi_volume_A3": 10.0, "largest_move_of_the_host_A": 0.22, "guest_Bader_charge_e": -1.82, "segregation_energy_eV": 1.13}}, {"form": "interstitial, 3.6 Å from the plane", "such_places_per_nm2": 38.93, "r²SCAN": {"nearest_site_of_the_clean_cell_A": 1.44, "guest_to_neighbours_A": {"Ru": [1.8, 1.81], "Al": [2.2, 2.22, 2.22, 2.22]}, "guest_Voronoi_volume_A3": 8.9, "largest_move_of_the_host_A": 0.37, "guest_Bader_charge_e": -1.52, "segregation_energy_eV": 1.31}}], "lowest_form": {"segregation_energy_eV": {"r²SCAN": 0.41, "PBEsol": 0.28, "RPBE": 0.33}, "agreement": "The methods agree on the sign. In r²SCAN, PBEsol and RPBE the guest prefers the bulk. They span 0.13 eV, or 32% of the largest."}, "cohesion": {"method": "The cell is parted at a weak cut, though not the weakest, by 13 Å of vacuum, with a dipole correction, and relaxed. The change in the work of separation is the guest's energy on the faces less that in its lowest form at the boundary (Rice and Wang's measure), so a positive one strengthens it and a negative one embrittles it. This is ideal brittle parting, with no plasticity, and it matters only as far as the guest gathers there. r²SCAN relaxed 3 of the potential's forms on the faces.", "lab_check": "Too few measurements could be compared to pass or fail our changes to cohesion in conducting compounds. r²SCAN had the right sign for 0 of 2 guests that mechanical tests find to strengthen NiAl's boundaries, or for 2 of 2 with the guest left where the cut finds it. No other compound was checked.", "doubts": ["Some of these results are doubtful; see the notes after them."], "with_the_guest_in_its_lowest_form_on_or_just_under_either_face": {"form": "added, 0.6 Å beneath the outermost plane of a face, though open to the vacuum", "r²SCAN": {"guest_to_neighbours_A": {"Ru": [1.96, 1.98, 1.98], "Al": [2.05]}, "largest_move_of_the_host_A": 0.24, "guest_Bader_charge_e": -1.07, "change_in_work_function_eV": 0.01, "segregation_energy_eV": -1.51}, "change_in_work_of_separation_eV_per_guest": {"r²SCAN": -1.92, "PBEsol": -1.91, "RPBE": -1.96}, "at_this_coverage": {"r²SCAN": {"J_m2": -0.5, "percent_of_the_clean_work": -11.3}}, "agreement": "The methods agree on the sign. In r²SCAN, PBEsol and RPBE it lowers the work of this parting, which may not be the easiest. They span 0.05 eV, or 3% of the largest."}, "with_the_guest_left_where_that_cut_finds_it": "That cut misses the guest, which stays 1.4 Å under a face.", "notes_on_the_results": {"doubts": ["Relaxed again without the guest, the host of the lowest form on the faces ends in another form, 0.62 eV below the clean parted cell in r²SCAN. The guest's energies there count from that host. If it takes that form only once the guest has gone, they're too high by as much.", "In r²SCAN, PBEsol and RPBE, on the faces, the cell without the guest is magnetic, and the guest can change its moments.", "So its faces are metastable, and the value of a guest that disturbs them is unsure by up to about 0.8 eV."]}}, "structure": {"about": "The lowest form at the boundary, relaxed in r²SCAN, in Å, from the guest outwards. The boundary is normal to z.", "cell": [[8.437, 0.0, 0.0], [4.219, 7.307, 0.0], [0.0, 0.0, 24.968]], "atoms": "C 0.00 0.00 0.00; Ru 0.80 0.46 1.71; Ru -1.09 1.67 -0.11; Ru 0.90 -1.78 -0.11; Al -1.48 -0.85 1.06; Al 0.99 0.57 -1.73; Ru -1.22 -0.71 -1.63; Al 3.01 -0.72 1.00; Al 0.88 2.97 1.00; Ru 2.91 1.68 -0.20; Al -1.28 1.72 2.63; Al 0.85 -1.97 2.63; Al -3.30 0.56 -0.81; Al -1.16 -3.14 -0.81; Ru 0.90 3.04 -1.59; Ru 3.08 -0.74 -1.59; Al 0.89 -2.00 -2.81; Al -1.29 1.78 -2.80; Ru -1.26 -0.73 3.49; Ru -3.38 0.52 1.72; Ru -1.24 -3.19 1.72; Ru -3.38 -1.95 -0.19; Ru -1.21 -0.70 -3.98; Al 2.95 1.71 2.59; Al 0.84 0.48 4.40; Al 3.10 1.80 -2.85; Ru 0.85 2.90 3.46; Ru 2.94 -0.72 3.46; Al -3.40 -1.96 2.62; Al -3.29 -1.90 -2.87; Al 0.89 0.52 -4.79; Ru 2.96 -0.69 -3.91; Ru 0.88 2.91 -3.91; Al -3.38 0.49 4.36; Al -1.27 -3.17 4.36; Ru -1.27 1.70 5.23; Ru 0.84 -1.95 5.23; Ru -1.25 1.73 -5.44; Ru 0.87 -1.95 -5.44; Al -3.36 0.48 -4.78; Al -1.26 -3.15 -4.78; Al 5.07 2.92 0.92; Ru 5.12 2.96 -1.66; Al -1.27 -0.73 5.97; Ru 2.96 1.70 5.22; Al -5.50 -3.17 -0.83; Ru 3.00 1.73 -5.47; Ru -3.38 -1.95 5.22; Ru -5.49 -3.17 1.69; Al 0.85 2.92 5.96; Al 2.96 -0.73 5.96; Ru -3.34 -1.93 -5.48; Al -1.24 -0.71 -6.55; Ru 5.06 2.92 3.45; Ru 5.11 2.95 -4.04; Ru 0.85 0.49 7.10; Al 2.98 -0.72 -6.52; Al 0.87 2.94 -6.52; Ru 0.87 0.50 -7.30; Al -5.48 -3.17 4.35; Al -5.41 -3.12 -4.76; Ru -3.37 0.49 7.10; Ru -1.26 -3.17 7.10; Al -1.25 1.71 7.75; Al 0.85 -1.94 7.75; Ru -3.35 0.50 -7.31; Ru -1.24 -3.15 -7.31; Al 5.06 2.92 5.95; Al -1.24 1.72 -8.16; Al 0.87 -1.94 -8.16; Al 2.96 1.71 7.75; Ru -1.25 -0.73 8.54; Al -3.36 -1.94 7.75; Al 5.09 2.94 -6.58; Al 2.98 1.72 -8.17; Al -3.35 -1.94 -8.17; Ru 0.85 2.93 8.54; Ru 2.96 -0.73 8.54; Ru -1.24 -0.72 -9.04; Ru -5.47 -3.16 7.10; Ru 0.86 2.93 -9.03; Ru 2.97 -0.72 -9.03; Ru -5.46 -3.15 -7.30; Al 0.85 0.49 9.70; Al 0.86 0.50 -9.92; Al -3.36 0.49 9.70; Al -1.25 -3.16 9.70; Ru 5.07 2.93 8.54; Al -3.36 0.49 -9.93; Al -1.25 -3.16 -9.93; Ru 5.09 2.93 -9.05; Ru -1.25 -0.73 10.86; Ru -1.25 1.71 -10.78; Ru 0.86 -1.94 -10.78; Ru 0.85 2.93 10.86; Ru 2.96 -0.73 10.86; Ru 2.97 1.71 -10.79; Ru -3.36 -1.94 -10.79; Al -5.47 -3.16 9.70; Al -1.25 -0.72 -11.52; Al -5.46 -3.16 -9.92; Al -1.25 1.71 11.66; Al 0.85 -1.94 11.66; Al 0.86 2.93 -11.52; Al 2.97 -0.72 -11.52; Al 2.96 1.71 11.66; Al -3.36 -1.94 11.66; Ru 5.07 2.93 10.86; Ru 0.86 0.49 12.31; Ru -3.36 0.49 12.31; Ru -1.25 -3.16 12.31; Al 5.08 2.93 -11.53; Ru -5.47 -3.16 12.31"}, "run_times": ["relaxations with the learned potential PET-MAD, which propose the guest's sites, 4 runs (112 to 128 atoms): 137 to 166 s each on 16 vCPUs (AMD EPYC).", "r²SCAN relaxation, 18 runs (112 to 129 atoms): 88 to 2,263 s each on 8 vCPUs (AMD EPYC, Intel Xeon).", "r²SCAN single point, with a search for lower electronic states, in the DFT code (128 atoms): 162 s on 16 vCPUs (AMD EPYC).", "r²SCAN single point, with a search for lower electronic states, in the DFT code, 4 runs (112 to 129 atoms): 32 to 88 s each on one H100.", "PBEsol stresses of the perfect crystal, for its lattice, in the DFT code (2 atoms): 5 s on 16 vCPUs (AMD EPYC).", "PBEsol single point, with a search for lower electronic states, in the DFT code, 3 runs (112 to 129 atoms): 22 to 49 s each on one H200.", "PBEsol single point, with a search for lower electronic states, in the DFT code, 3 runs (112 to 128 atoms): 22 to 45 s each on one H100.", "RPBE stresses of the perfect crystal, for its lattice, in the DFT code (2 atoms): 5 s on 16 vCPUs (AMD EPYC).", "RPBE single point, with a search for lower electronic states, in the DFT code, 3 runs (112 to 129 atoms): 21 to 65 s each on one H200.", "RPBE single point, with a search for lower electronic states, in the DFT code, 3 runs (112 to 128 atoms): 21 to 37 s each on one H100.", "r²SCAN single point, with a search for lower electronic states, in the DFT code, 5 runs (112 to 113 atoms): 605 to 1,003 s each on 8 vCPUs (AMD EPYC, Intel Xeon).", "PBEsol single point, with a search for lower electronic states, in the DFT code, 2 runs (112 to 113 atoms): 340 to 462 s each on 8 vCPUs (AMD EPYC, Intel Xeon).", "RPBE single point, with a search for lower electronic states, in the DFT code, 2 runs (112 to 113 atoms): 330 to 338 s each on 8 vCPUs (AMD EPYC).", "r²SCAN single point, with a search for lower electronic states, in the DFT code, 3 runs (112 to 113 atoms): 79 to 91 s each on one H200."]}